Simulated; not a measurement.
{"what": "Modifying a surface, as before an etch: added F, on bare ZrN(100)", "coverage": "24 F atoms in the cell, which is 28.6 per nm², or 3 for each (1×1) cell of the unreconstructed face", "series": "The coverage changes, through 1, 2, 4, 6, 8, 12, 16 and 24 in the cell.", "method": "Plane-wave PAW DFT in our DFT code, with a smooth cutoff centred on 570 eV, a shifted 4×4 mesh, a dipole correction, and Gaussian smearing of 0.2 eV, extrapolated to zero. Slabs and gases were relaxed in r²SCAN+rVV10. RPBE and rev-vdW-DF2 are single points on the r²SCAN+rVV10 structures and lattice, and of those only rev-vdW-DF2 has dispersion. The cell keeps the untreated lattice, so a modified layer can be strained. Energies have no zero-point, thermal or spin–orbit terms, and none is a barrier. Each slab's energy had a search for lower electronic states, spin-polarised ones included. Each gas is the lowest of a few shapes, in each functional's own lowest spin, which needn't be the measured ground state.", "starting_surface": "Zr₃₂N₃₂, over 83.8 Å². The slab was cut from the bulk crystal, with 4 atomic layers. The lowest 2 are held at the bulk's places.", "search": "Basin hopping with short anneals, on the learned potentials PET-MAD-XS and PET-MAD-S (1.6), which have no spin, tried 21,691 structures, with the added atoms on the surface, in its bonds and beneath it. From the lowest, 400 more were tried on another learned potential. In at least one round the lowest there didn't count, as part of its layer had come off or stood too high. The lowest structures on like materials, at a lower coverage (repeated at other sites) and with other added elements were also tried here, first on a learned potential. The surface's own atoms could move, but none was added or lost. A structure didn't count if a molecule had come off, if two like added atoms had bonded, if one lay among the held atoms, or if it stood over 6 Å above the starting top. DFT calculated 20 of them and relaxed 7, with PET-MAD-S choosing the optimiser's steps. DFT ranked them without spin, apart from the few that had a search for lower states, and then tried 13 of the others again with spin. The lowest in this cell needn't be the real surface's form, nor one that it can reach.", "known_errors": "This surface's values haven't been checked against measurements. On elemental metals, r²SCAN+rVV10 overbound 14 measured adatoms by a mean 12% of their bonds (0.41 eV), and RPBE erred by 5%. Against nine measured enthalpies of reactions among main-group gases, the bare electronic energies were off by a mean 2% (0.16 eV) in r²SCAN+rVV10, 8% in RPBE, 5% in rev-vdW-DF2 and 2% in HSE06. Against four of tungsten's fluorides, which also lack spin–orbit coupling, r²SCAN+rVV10 overbound by a mean 7% (0.9 eV). Removal energies haven't been checked against measurements, and aren't etch rates. They can jump by several eV between coverages, with how well the hole heals. Of about 1,600 whose remaining atoms another calculation also reached, a fifth were over 10% lower with the rest in its lowest known form. RPBE's removal energies can be far below the others'. In one test each on Si, TiN and HfO₂, relaxing the slabs in RPBE at its own volume raised them by 1, 5 and 19% (up to 0.65 eV), which closed under a fifth of that difference. A second search, twice as hard and from another seed, ended over 0.05 eV a cell above or below the first in 3 of 78 plain overlayers, and in 33 of 76 rebuilt layers. Those 33 differed by a median 3% of the mean reaction energy (0.04 eV), and four by over 10%. On the same structures and one k-point, VASP differed from our DFT code by a mean 0.7% in both 173 reaction energies (0.01 eV) and 100 removal energies (0.03 eV). Lower structures can still have been missed. A rebuilt layer's shift of levels depends on the structure that its search ended in, which all the methods share. In 76 such layers a second search moved it by a mean 22% (0.24 eV) in r²SCAN+rVV10, and by up to 2 eV, with a change of sign. It moved 78 plain overlayers' shifts by a mean 4%, and seven of those by 0.05 to 0.5 eV.", "doubts": ["Some of these results are doubtful; see the notes after them."], "lowest_structure_in_r²SCAN+rVV10": "Back bonds broken in the cell: 28. Added atoms that lie beneath a neighbour: 11. Atoms other than H, N, O, S and halogens that lie over 1.2 Å from the starting places that they best match: 4 Zr (up to 5.0 Å; 4 lifted by over 1.5 Å, and at most 3.9). New bonds among the surface's own atoms: 2 N–N. At least one group is held only by a long bond or hydrogen bond, which the counts of bonds, here and in the removals, can leave out. Formed, and still on the surface: 2 N₂.", "reaction_energies_eV (negative is downhill)": [{"reaction": "1/2 F₂(g) → F(surface)", "mean_from_the_starting_surface": {"r²SCAN+rVV10": -4.34, "RPBE": -3.83, "rev-vdW-DF2": -4.04}, "methods_on_its_sign": "they agree", "mean_from_16_to_24_in_the_cell": {"r²SCAN+rVV10": -3.84, "RPBE": -3.66, "rev-vdW-DF2": -3.74}}, {"reaction": "F(g) → F(surface)", "mean_from_the_starting_surface": {"r²SCAN+rVV10": -5.2, "RPBE": -4.8, "rev-vdW-DF2": -5.22}, "methods_on_its_sign": "they agree"}, {"reaction": "HF(g) → F(surface) + 1/2 H₂(g)", "mean_from_the_starting_surface": {"r²SCAN+rVV10": -1.53, "RPBE": -1.13, "rev-vdW-DF2": -1.33}, "methods_on_its_sign": "they agree"}], "taking_off_an_atom": {"about": "The energy to take one atom of the surface into the gas, alone or with ligands from within 5 Å. PET-MAD-S ranked up to 12 unlike atoms that have enough within that reach, mostly with only their own and the nearest others, and DFT relaxed what the easiest of those left behind. That had no further search, so each value is an upper bound on its reaction's energy in this cell. A lone atom was taken from a modified site. Bonds and moves are net changes, since a like atom can drop into the hole. Only these products were tried.", "from_this_surface": [{"leaves_as": "NF₃(g)", "its_unpaired_electrons_in_r²SCAN+rVV10": 0, "energy_eV": {"r²SCAN+rVV10": 12.95, "RPBE": 10.52, "rev-vdW-DF2": 12.1}, "methods_on_the_sign": "they agree", "bonds_cut": {"N–N": 1, "Zr–F": 5}, "net_bonds_gained_by_the_rest": {"Zr–N": 2}, "its_ligands": "It had none of its 3 ligands, and took 3 from other atoms.", "atoms_tried": 5, "largest_move_of_the_rest_Å": 2.94, "doubts": ["Some of these results are doubtful; see the notes after them."], "notes_on_the_results": {"doubts": ["In r²SCAN+rVV10 the program warned of: density in vacuum.", "In RPBE the program warned of: density in vacuum.", "In rev-vdW-DF2 the program warned of: density in vacuum."]}}], "from_the_starting_surface": [{"leaves_as": "Zr(g)", "its_unpaired_electrons_in_r²SCAN+rVV10": 4, "energy_eV": {"r²SCAN+rVV10": 8.88, "RPBE": 8.31, "rev-vdW-DF2": 9.48}, "methods_on_the_sign": "they agree", "bonds_cut": {"Zr–N": 5}, "atoms_tried": 1, "largest_move_of_the_rest_Å": 0.18}], "gave_no_value": ["ZrF₂", "ZrF₄"]}, "the_modified_layer": {"about": "All in r²SCAN+rVV10, as means over each group. For the surface's own atoms, two numbers are the values before and after the modification. Bonds are judged by distance. A back bond joins two of the starting surface's atoms, other than H and terminal groups, and counts as broken once it's 25% longer, its N is within 1.2 Å of another, or another atom has gone into it. ICOHP (more negative for a stronger covalent bond, and not a bond energy) and the bond order ICOBI come from our DFT code's own, still provisional projection, and compare only between bonds of the same elements. Bader's charges are left out where their basins are in doubt. Löwdin's depend on the projection, and show only trends.", "added_atoms": [{"atoms": "9 F, bonded to 2 Zr, with at least one of those over 0.6 Å above it", "height_over_those_Å": 0.18, "Bader_charge_e": -0.75, "Löwdin_charge_e": -0.46, "F–Zr": {"length_Å": 2.129, "range_Å": [2.02, 2.26], "ICOHP_eV": -3.66, "ICOBI": 0.4}}, {"atoms": "8 F, bonded to 2 Zr", "height_over_those_Å": 0.6, "Bader_charge_e": -0.74, "Löwdin_charge_e": -0.45, "F–Zr": {"length_Å": 2.115, "range_Å": [2.0, 2.25], "ICOHP_eV": -3.8, "ICOBI": 0.42}}, {"atoms": "5 F, bonded to 1 Zr", "height_over_those_Å": 1.07, "Bader_charge_e": -0.66, "Löwdin_charge_e": -0.4, "F–Zr": {"length_Å": 1.889, "ICOHP_eV": -7.03, "ICOBI": 0.91}}, {"atoms": "1 F, bonded to 3 Zr, with at least one of those over 0.6 Å above it", "height_over_those_Å": 0.74, "Bader_charge_e": -0.77, "Löwdin_charge_e": -0.48, "F–Zr": {"length_Å": 2.349, "range_Å": [2.19, 2.63], "ICOHP_eV": -2.3, "ICOBI": 0.26}}, {"atoms": "1 F, bonded to 4 Zr, with at least one of those over 0.6 Å above it", "height_over_those_Å": 0.24, "Bader_charge_e": -0.81, "Löwdin_charge_e": -0.52, "F–Zr": {"length_Å": 2.451, "range_Å": [2.31, 2.62], "ICOHP_eV": -1.64, "ICOBI": 0.18}}], "lowest_and_highest_added_atom_over_the_starting_top_Å": [-0.32, 5.11], "mean_distance_to_the_nearest_like_added_atom_Å": {"F": 2.54}, "the_surface's_atoms": [{"atoms": "4 Zr, bonded to 1 F of the added atoms", "rise_Å": -0.02, "Bader_charge_e": [1.91, 2.2], "change_of_Löwdin_charge_e": 0.29, "back_bonds_an_atom": {"before": 6.0, "kept": 5.0, "broken": 1.0}, "kept_back_bonds": {"to": "N", "length_Å": [2.288, 2.278], "ICOHP_eV": [-3.19, -3.51], "ICOBI": [0.429, 0.519]}}, {"atoms": "1 Zr, bonded to 3 F of the added atoms", "rise_Å": 0.37, "Bader_charge_e": [1.99, 2.53], "change_of_Löwdin_charge_e": 0.53, "back_bonds_an_atom": {"before": 5.0, "kept": 4.0, "broken": 1.0}, "kept_back_bonds": {"to": "N", "length_Å": [2.262, 2.295], "ICOHP_eV": [-3.71, -3.7], "ICOBI": [0.587, 0.582]}}, {"atoms": "3 Zr, bonded to 4 F of the added atoms", "rise_Å": 0.44, "Bader_charge_e": [1.99, 2.57], "change_of_Löwdin_charge_e": 0.58, "back_bonds_an_atom": {"before": 5.0, "kept": 4.0, "broken": 1.0}, "kept_back_bonds": {"to": "N", "length_Å": [2.261, 2.344], "ICOHP_eV": [-3.71, -3.42], "ICOBI": [0.588, 0.543]}}, {"atoms": "1 lifted Zr, bonded to 5 F of the added atoms", "rise_Å": 3.88, "Bader_charge_e": [1.99, 2.84], "change_of_Löwdin_charge_e": 0.89, "back_bonds_an_atom": {"before": 5.0, "kept": 0.0, "broken": 5.0}}, {"atoms": "2 lifted Zr, bonded to 7 F of the added atoms", "rise_Å": 3.67, "Bader_charge_e": [1.99, 2.85], "change_of_Löwdin_charge_e": 0.93, "back_bonds_an_atom": {"before": 5.0, "kept": 0.0, "broken": 5.0}}, {"atoms": "1 lifted Zr, bonded to 8 F of the added atoms", "rise_Å": 3.79, "Bader_charge_e": [2.0, 2.87], "change_of_Löwdin_charge_e": 0.93, "back_bonds_an_atom": {"before": 5.0, "kept": 0.0, "broken": 5.0}}], "broken_back_bonds_in_the_cell": 28}, "levels_eV": {"work_function_before_and_after": {"r²SCAN+rVV10": [2.29, 5.48], "RPBE": [2.13, 5.3], "rev-vdW-DF2": [2.72, 5.67]}, "its_change": {"r²SCAN+rVV10": 3.19, "RPBE": 3.17, "rev-vdW-DF2": 2.95}}, "other_structures": {"others_that_r²SCAN+rVV10_relaxed_to_within_0.01_to_0.2_eV_a_cell": 1, "some_with_other_sites_or_bonds (which needn't be the next lowest)": [{"r²SCAN+rVV10_energy_above_this_one_eV_a_cell": 0.21, "added_atoms": "10 F bonded to 2 Zr; 7 F bonded to 2 Zr, with at least one of those over 0.6 Å above it; 5 F bonded to 1 Zr; 1 F bonded to 1 Zr, with at least one of those over 0.6 Å above it; 1 F bonded to 3 Zr, with at least one of those over 0.6 Å above it. Broken bonds of the surface's own: 28. New ones: 2."}]}, "structure": {"about": "Relaxed in r²SCAN+rVV10, in Cartesian Å, and without its 32 deepest atoms.", "cell": [[9.154, 0.0, 0.0], [0.0, 9.154, 0.0], [0.0, 0.0, 26.0]], "added": ["F 0.87 0.69 14.03", "F 8.57 5.82 13.99", "F 4.66 5.00 13.64", "F 1.93 7.47 13.63", "F 3.86 9.15 13.38", "F 6.34 7.99 13.29", "F 5.06 2.34 13.12", "F 2.56 2.29 13.12", "F 2.06 4.89 13.06", "F 7.41 1.20 12.93", "F 0.15 8.20 12.11", "F 2.41 7.81 11.15", "F 3.66 0.98 11.09", "F 3.69 5.49 11.02", "F 5.16 8.15 10.98", "F 5.20 3.67 10.95", "F 1.17 1.18 10.92", "F 2.50 3.30 10.86", "F 0.97 5.82 10.72", "F 6.09 1.15 10.56", "F 0.23 2.36 8.65", "F 6.62 4.55 8.65", "F 0.26 7.04 8.63", "F 6.67 8.92 8.60"], "others": ["Zr 0.63 6.31 12.65", "Zr 1.98 0.28 12.56", "Zr 3.79 3.83 12.45", "Zr 5.74 0.43 12.44", "N 8.78 3.85 11.93", "N 7.54 6.25 11.43", "N 8.28 3.11 11.30", "N 6.63 6.05 10.87", "Zr 2.32 6.84 9.23", "Zr 4.67 0.06 9.23", "Zr 2.27 2.08 9.17", "Zr 4.50 4.62 9.14", "N 2.57 0.00 8.75", "N 4.34 6.86 8.75", "N 4.29 2.28 8.73", "N 2.51 4.71 8.68", "Zr 4.62 6.88 6.68", "Zr 4.60 2.29 6.68", "Zr 2.24 4.59 6.68", "N 2.25 2.27 6.67", "N 4.60 4.58 6.67", "Zr 2.27 9.13 6.66", "N 4.61 0.00 6.66", "N 2.27 6.87 6.63", "Zr 6.91 4.58 6.57", "Zr 9.11 6.87 6.56", "Zr 9.11 2.29 6.56", "N 6.87 2.28 6.54", "Zr 6.91 9.15 6.54", "N 9.14 4.58 6.54", "N 9.15 0.01 6.53", "N 6.88 6.85 6.52"]}, "notes_on_the_results": {"doubts": ["In r²SCAN+rVV10 the program warned of: density in vacuum.", "In RPBE the program warned of: density in vacuum.", "In rev-vdW-DF2 the program warned of: density in vacuum."]}, "run_times": ["r²SCAN+rVV10 relaxation of the starting surface in our DFT code, with other functionals' single points (64 atoms): 1,320 s on 16 vCPUs (AMD EPYC).", "r²SCAN+rVV10 relaxations of a gas in our DFT code, with other functionals' single points, 6 runs (1 to 4 atoms): 29 to 1,851 s each on 8 vCPUs (AMD EPYC, Intel Xeon).", "relaxations with the treatment undone, on the learned potential PET-MAD-S (1.6): 21 s on 32 vCPUs (AMD EPYC 9755).", "r²SCAN+rVV10 relaxations of the surfaces that products leave behind, in our DFT code, with other functionals' single points, 3 runs (63 to 84 atoms): 654 to 2,560 s each on 32 vCPUs (AMD EPYC 9755, Intel Xeon, Intel Xeon 6975P-C).", "basin hopping on the learned potentials PET-MAD-XS and PET-MAD-S (1.6), 2 runs (88 atoms): 2,411 to 2,465 s each on 16 vCPUs (Intel Xeon).", "random changes to structures, with no calculation, 2 runs: 7 s each on 4 vCPUs (AMD EPYC).", "relaxations with a learned potential, and not DFT, 5 runs (88 atoms): 1 to 46 s each on one shared H100.", "r²SCAN+rVV10 relaxations of a coverage's candidates in our DFT code, with other functionals' single points, 3 runs (88 atoms): 1,067 to 6,147 s each on 32 vCPUs (AMD EPYC, Intel Xeon 6975P-C, Intel Xeon Platinum 8488C)."]}